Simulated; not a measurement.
{"property": "capture of carriers at a defect's level", "host": "monoclinic HfO₂", "formula": "HfO2", "space_group": "P2_1/c", "defect": "C on a site of O next to La on a site of Hf", "symbol": "C_O–La_Hf", "level": "(0/-1)", "lies_on": "site 1 of O's 2 kinds (4 Hf at a mean 2.20 Å in the crystal)", "series": ["Capture at the levels of C_O–La_Hf in monoclinic HfO₂", "Capture at the (0/-1) level of C_O in monoclinic HfO₂, alone and with a neighbouring defect", "Capture at the (0/-1) level of La_Hf in monoclinic HfO₂, alone and with a neighbouring defect"], "method": "Every value is calculated by DFT, and not measured, in our plane-wave PAW DFT code. Each is under its method's name: the screened hybrid HSE06; DD-r²SCAN, which is r²SCAN with a share of 1/ε∞ = 0.22 of unscreened exact exchange; the middle-range hybrid HISS; or plain r²SCAN, whose gap is too narrow. The cell has 144 sites, on r²SCAN's lattice, with one mean-value k-point and smooth cutoffs centred on 510 eV (HSE06 and HISS) and 540 eV (DD-r²SCAN and r²SCAN). Each charge's start came from a search of many sites, shapes and spins in r²SCAN and HSE06, on an earlier build. HSE06 relaxed those starts. To find two states that a downhill path joins, one charge's structure is then given the other charge and relaxed. Each method relaxed both states at those spins, and followed each along the line through the minima, with closed shells kept unpolarised. Lower electronic states were searched for at both minima's structures, and not at the other points. The points take a looser SCF tolerance than the default, which moved a test's energy by under 0.2 meV. Where the carrier leaves its orbital on the defect, the difference of the two curves is extended as a straight line. Levels have Kumagai and Oba's correction (Phys. Rev. B 89, 195205), and count from that method's own band edges. The ions beyond the cell are added, as a second vibration that a point charge displaces, to the relaxation energies, Huang–Rhys factors, light, barriers and cross-sections. Cross-sections follow Alkauskas, Yan and Van de Walle (Phys. Rev. B 90, 075202), on each method's anharmonic curves. All take HSE06's electron–phonon coupling with the bands within 26 meV of the edge, uncorrected for the cell's charge, and a point charge's Sommerfeld factor at HSE06's harmonic mean mass. That analysis is by our own code. There is no spin–orbit coupling, dispersion term, vibrational entropy or narrowing of the gap by vibrations.", "lab_check": {"result": "This kind missed most of the marks that were set before it was compared with measurements. Only its levels passed. The figures are HSE06's, mostly for Si, Ge and GaN, and no gate oxide or silicon nitride was checked.", "levels": "Passed in HSE06 and DD-r²SCAN, and missed in the other two. 55 of 57 were found, and missed by 0.13 eV on average (10% of the gap), and by up to 0.67. DD-r²SCAN's missed by 0.13, HISS's by 0.18 and r²SCAN's by 0.28. Differences within a host missed by 0.14 eV, which is 90% of their mean size, though those over 0.2 eV had the right sign in 93% of pairs. The only three in oxides (Ga₂O₃ and ZnO) were all about 0.4 eV too shallow (34 to 71% of their depth). HSE06's gaps of GaN and AlN are 8% too narrow, and the other hybrids' 5 to 16% too wide. Oxides' gaps may be further off.", "relaxation_energies": "Missed. 20 were too large by 0.17 eV on average (53% of the measured mean), as an offset and not a factor, and the other hybrids' were larger still. In GaN about 0.07 eV of that comes from how the measured ones are defined. Changes within a host were good to 28%, and those over 0.1 eV had the right sign in 96% of pairs. Ten phonon energies were 37% too low, largely as they leave out the ions beyond the cell.", "light": "Missed. All 16 energies were too low, by 0.45 eV on average (17%; DD-r²SCAN's missed by 12% and HISS's by 11%) and by up to 1.3 in ZnO, though changes over 0.2 eV within a host all had the right sign. Ten widths in GaN were within 11% on average, but their order was unreliable.", "cross_sections": "Missed badly. 30 of 44 got a value. The 16 that release under three times their relaxation energy were off by a median factor of 10, and by up to 10⁵. The other 14 were off by a median factor of about 6,000, and by up to 10¹⁰ or more, nearly all too low, as were all 7 at attractive centres.", "barriers": "Missed. The cross-sections' own had a value for only 11, which missed by 0.02 eV on average, or as much as their size. Of the 16 classical barriers on the curves, 8 were under 0.1 eV, and the rest were 0.12 to 2.3 eV. So a high barrier or a small cross-section here doesn't show that the real capture is slow."}, "known_error": "A random sample, of 69 levels of 25 defects, was repeated in HSE06 in a cell about twice as large, at one k-point. In gaps over 2 eV the levels moved by 0.3% of the gap on average, the relaxation energies by 1.5% of their mean and the barriers by 5% of theirs. In narrower gaps those were 1.3%, 7% and 27%, the last mostly in a few cases. Cross-sections typically moved under twofold, but at worst by over 10⁵ (in Ge). By the later, fuller set of those repeats, about one in nine distances between the minima, and one in seven Huang–Rhys factors, moved by 10% or more. Searching 26 crossings in all coordinates changed their barriers by about 20% of their mean, and lowered 5 by over 0.1 eV. In a small cell, VASP's HSE06 repeated 172 sums of the two relaxation energies to 0.3% of their mean in the wider gaps, and to 0.5% in the narrower. In one more it ended in another electronic state, and was 55% higher. A barrier that rests on an extended curve is rough. Searching 61 defects again, with three times the random moves, found a lower state at 7 of their 183 stable charges (4%).", "definitions": "Q is the mass-weighted distance along the straight line from the higher charge's minimum (x = 0) to the lower's (x = 1). A charge's relaxation energy is its energy at the other's structure above its own minimum. Its phonon energy is from the cell's curvature along Q about that minimum, and its Huang–Rhys factor counts the phonons in its relaxation. A barrier on the curves is the least classical energy at which the two states meet, with the carrier at its band's edge. Tunnelling or a crossing off the line can make a real activation energy far lower, and a repulsive centre's field adds to it. Marcus's is (released − λ)²/4λ, for the mean relaxation energy λ, where the two are within twofold. A capture is inverted if it releases more than the final charge's relaxation energy. Light's energies are vertical ones, between the level and that band's edge. They're given where they lie in the gap and both charges keep the carrier on the defect, and don't show that it glows. A width is at half height, for a Gaussian. It takes one vibration along the line for all those in the cell, and so is narrower than they would give wherever soft and stiff ones both take part. A cross-section is for direct capture by many phonons alone, into one final structure, and is the coefficient over √(3kT/m), with the density-of-states mass. It leaves out capture through excited or hydrogen-like states, other vibrations, Auger capture and light, so a real one can be far larger. The carrier is taken to be in its band, though many oxides trap holes by themselves. A host's atom between the sites, with an empty site beside it, has sometimes just swung aside by about 1 Å, with its bonds whole. A small v is a vacancy.", "notes_with_values_in_HSE06_unless_they_name_another_method": ["In this host HSE06 traps a hole with no defect, about 0.11 eV from its band's edge. So a defect binds one only by as much as its level is deeper than that."], "band_gap_eV": {"HSE06": 5.72, "DD-r²SCAN": 6.58, "HISS": 6.58, "r²SCAN": 4.59}, "level_above_valence_band_eV": {"HSE06": 3.24, "DD-r²SCAN": 3.75, "HISS": 3.87, "r²SCAN": 2.5}, "distance_between_the_minima_u½Å": {"HSE06": 2.84, "DD-r²SCAN": 2.83, "HISS": 2.82, "r²SCAN": 2.79}, "longest_move_of_an_atom_Å": {"HSE06": 0.14, "DD-r²SCAN": 0.14, "HISS": 0.14, "r²SCAN": 0.14}, "part_of_each_relaxation_energy_from_ions_beyond_the_cell_eV": 0.28, "states": [{"charge": 0, "net_spin_μB": 1, "structure_in_HSE06": "One La lies on a 7-fold site of Hf, with 6 O at 2.24 to 2.45 Å and 1 C at 2.56 Å. One C lies 0.87 Å from a 4-fold site of O, with 1 O at 1.40 Å, 3 Hf at 2.13 to 2.49 Å and 1 La at 2.56 Å. Those two atoms are 2.56 Å apart.", "relaxation_energy_eV": {"HSE06": 1.15, "DD-r²SCAN": 1.19, "HISS": 1.23, "r²SCAN": 1.08}, "phonon_energy_meV": {"HSE06": 31, "DD-r²SCAN": 32, "HISS": 33, "r²SCAN": 31}, "Huang_Rhys_factor": {"HSE06": 31.0, "DD-r²SCAN": 32.0, "HISS": 32.0, "r²SCAN": 29.0}}, {"charge": -1, "net_spin_μB": 0, "structure_in_HSE06": "One La lies on a 7-fold site of Hf, with 6 O at 2.25 to 2.47 Å and 1 C at 2.46 Å. One C lies 0.75 Å from a 4-fold site of O, with 1 O at 1.55 Å, 3 Hf at 2.08 to 2.34 Å and 1 La at 2.46 Å. Those two atoms are 2.46 Å apart.", "relaxation_energy_eV": {"HSE06": 1.12, "DD-r²SCAN": 1.15, "HISS": 1.19, "r²SCAN": 1.05}, "phonon_energy_meV": {"HSE06": 29, "DD-r²SCAN": 30, "HISS": 31, "r²SCAN": 28}, "Huang_Rhys_factor": {"HSE06": 32.0, "DD-r²SCAN": 32.0, "HISS": 33.0, "r²SCAN": 30.0}}], "electron_capture": {"reaction": "C_O–La_Hf(0) + e⁻ → C_O–La_Hf(-1)", "centre": "neutral", "energy_released_eV": {"HSE06": 2.48, "DD-r²SCAN": 2.83, "HISS": 2.7, "r²SCAN": 2.09}, "Marcus's_barrier_eV": {"HSE06": 0.4, "DD-r²SCAN": 0.59, "HISS": 0.46, "r²SCAN": 0.24}, "emitted_light_eV": {"HSE06": 1.36, "DD-r²SCAN": 1.68, "HISS": 1.52, "r²SCAN": 1.03}, "its_width_at_0_K_eV": {"HSE06": 0.51, "DD-r²SCAN": 0.52, "HISS": 0.53, "r²SCAN": 0.5}, "absorbed_light_that_frees_the_carrier_eV": {"HSE06": 3.63, "DD-r²SCAN": 4.02, "HISS": 3.93, "r²SCAN": 3.17}, "direct_multiphonon_cross_section_at_300_K_cm²": {"HSE06": 2.7e-19, "DD-r²SCAN": 2.6e-21, "HISS": 4.9e-20, "r²SCAN": 1.3e-17}, "its_range_among_the_hybrids_in_decades": 2.0, "in_HSE06": {"coupling_eV_per_u½Å": 0.022, "coupling_taken_at": "C_O–La_Hf(-1)", "Sommerfeld_factor_at_300_K": 1.0, "coefficient_at_300_K_cm³_per_s": 2.5e-12, "cross_section_cm²": {"150 K": 5.2e-20, "450 K": 1.4e-18}, "its_activation_energy_near_300_K_eV": 0.09}}, "hole_capture": {"reaction": "C_O–La_Hf(-1) + h⁺ → C_O–La_Hf(0)", "centre": "attractive", "energy_released_eV": {"HSE06": 3.24, "DD-r²SCAN": 3.75, "HISS": 3.87, "r²SCAN": 2.5}, "Marcus's_barrier_eV": {"HSE06": 0.98, "DD-r²SCAN": 1.43, "HISS": 1.47, "r²SCAN": 0.48}, "emitted_light_eV": {"HSE06": 2.09, "DD-r²SCAN": 2.56, "HISS": 2.65, "r²SCAN": 1.42}, "its_width_at_0_K_eV": {"HSE06": 0.52, "DD-r²SCAN": 0.53, "HISS": 0.54, "r²SCAN": 0.5}, "absorbed_light_that_frees_the_carrier_eV": {"HSE06": 4.36, "DD-r²SCAN": 4.9, "HISS": 5.06, "r²SCAN": 3.55}, "doubts_on_the_cross_section": "An attractive centre often captures much faster through its hydrogen-like states.", "direct_multiphonon_cross_section_at_300_K_cm²": {"HSE06": 3.7e-24, "DD-r²SCAN": "under 1e-24", "HISS": "under 1e-24", "r²SCAN": 1.2e-19}, "in_HSE06": {"coupling_eV_per_u½Å": 0.005, "coupling_taken_at": "C_O–La_Hf(0)", "Sommerfeld_factor_at_300_K": 15.0, "coefficient_at_300_K_cm³_per_s": 2.5e-17, "cross_section_cm²": {"150 K": "under 1e-24", "450 K": 9.3e-23}, "its_activation_energy_near_300_K_eV": 0.18}}, "agreement_between_methods": {"the_level_lies": {"in the gap's upper half": "HSE06, DD-r²SCAN, HISS and r²SCAN"}, "the_lower_barrier_on_the_curves_is": {"the electron's": "HSE06, DD-r²SCAN, HISS and r²SCAN"}, "the_electron's_capture_is": {"inverted": "HSE06, DD-r²SCAN, HISS and r²SCAN"}, "the_hole's_capture_is": {"inverted": "HSE06, DD-r²SCAN, HISS and r²SCAN"}, "range_of_λ_among_the_hybrids_as_percent_of_its_mean": 6}, "atoms_in_HSE06": {"orbital_that_takes_the_carrier": "By Löwdin's projections at x = 0.5 and one k-point, which can make like atoms differ, it has 46% on C1 (mostly p), 14% on O1 (mostly p), 8% on Hf3 (mostly d) and 7% on La1 (mostly d), and 1% on the half of the atoms that is furthest from the defect.", "bonds_and_near_distances_that_change_most_Å_from_0_to_-1": ["Hf3–C1 2.494 → 2.337", "O1–C1 1.398 → 1.553", "Hf4–O1 2.382 → 2.233", "La1–C1 2.556 → 2.456", "Hf3–O10 2.021 → 2.116", "Hf4–O11 2.172 → 2.227"], "columns": "atom | place at x = 0, in Å from the defect's middle | move to x = 1, in Å | moments at x = 0 and 1, in μB | Bader charges likewise", "nearest_atoms": ["La1 | 0.70 0.73 0.78 | -0.01 -0.01 -0.02 | 0.06 0.00 | 2.15 2.12", "C1 | -0.70 -0.73 -0.78 | 0.12 0.00 0.02 | 0.45 0.00 | -0.60 -1.11", "O1 | -1.94 -1.03 -1.35 | 0.02 -0.13 -0.06 | 0.19 0.00 | -1.23 -1.22", "Hf1 | -1.63 -1.88 0.75 | 0.03 0.07 -0.04 | 0.04 0.00 | 2.62 2.60", "Hf2 | -1.01 0.71 -2.36 | -0.02 -0.04 0.07 | 0.04 0.00 | 2.64 2.62", "O2 | 2.65 -0.23 1.30 | 0.00 -0.02 0.00 | 0.00 0.00 | -1.35 -1.35", "O3 | 1.94 2.56 0.16 | 0.00 0.00 -0.01 | 0.00 0.00 | -1.34 -1.35", "O4 | -0.94 2.07 1.97 | -0.01 0.00 0.00 | 0.00 0.00 | -1.40 -1.40", "O5 | -0.49 -0.80 2.25 | 0.00 0.02 0.00 | 0.00 0.00 | -1.40 -1.39", "O7 | -0.44 2.11 -0.89 | 0.00 0.03 0.00 | 0.01 0.00 | -1.40 -1.40", "Hf3 | 1.13 -2.15 -1.71 | -0.07 0.04 0.02 | 0.09 0.00 | 2.71 2.70", "O8 | -0.42 -3.31 -0.65 | 0.01 -0.07 -0.01 | 0.03 0.00 | -1.40 -1.40", "O9 | 0.55 -0.62 -3.17 | 0.01 0.00 -0.03 | 0.01 0.00 | -1.41 -1.41", "Hf4 | -4.01 -2.16 -1.69 | 0.10 0.02 0.01 | 0.01 0.00 | 2.77 2.77", "O10 | 2.35 -3.61 -2.39 | -0.01 -0.03 0.00 | 0.01 0.00 | -1.36 -1.37", "O11 | -5.08 -3.16 -3.29 | 0.02 0.01 -0.01 | 0.00 0.00 | -1.40 -1.41"]}, "curves_in_HSE06": {"columns": "x | Q in u½Å | the cell's energy in eV above its own minimum, of C_O–La_Hf(0) | of C_O–La_Hf(-1). Brackets mark a point that the curve leaves out, as one charge's electrons are changing their state there or before it, and a dash one that wasn't obtained.", "points": ["-1.17 | -3.32 | 1.414 | 4.009", "-0.78 | -2.22 | 0.612 | 2.695", "-0.39 | -1.11 | 0.149 | 1.628", "0.00 | 0.00 | 0.000 | 0.831", "0.25 | 0.71 | 0.057 | 0.465", "0.50 | 1.42 | 0.225 | 0.206", "0.75 | 2.13 | 0.497 | 0.051", "1.00 | 2.84 | 0.867 | 0.000", "1.41 | 4.01 | 1.682 | 0.139", "1.86 | 5.27 | 2.821 | 0.599", "2.32 | 6.56 | 4.206 | 1.401", "2.79 | 7.91 | (5.611) | 2.602"]}, "host_crystal": {"primitive_cell_Å": ["5.1136 0.0000 -0.0068", "0.0000 5.1816 0.0000", "-0.8647 0.0000 5.2237"], "supercell_matrix": [[-1, 2, -1], [1, 2, 1], [2, -1, -1]], "nearest_image_Å": 12.4, "means_over_directions_in_r²SCAN": {"optical_permittivity": 4.55, "static_permittivity": 17.6, "mean_longitudinal_optical_phonon_meV": 83}, "masses_of_one_band_and_valley_in_HSE06": {"electron": {"density_of_states": 1.6, "harmonic_mean": 1.3}, "hole": {"density_of_states": 3.1, "harmonic_mean": 2.7}}}, "run_times": ["HSE06 relaxation and search for lower electronic states in our DFT code, 3 runs (144 atoms): 32 to 39 s each on one H100.", "HSE06 in our DFT code: both charges' relaxations, the points of both curves, and the searches for lower electronic states (144 atoms): 238 s on one H100.", "HSE06 relaxation of the perfect supercell, and band edges in the primitive cell, in our DFT code (144 atoms): 19 s on one H200.", "HSE06 electron–phonon couplings with the band edges in our DFT code (144 atoms): 151 s on one H100.", "DD-r²SCAN in our DFT code: both charges' relaxations, the points of both curves, and the searches for lower electronic states (144 atoms): 315 s on one H100.", "DD-r²SCAN relaxation of the perfect supercell, and band edges in the primitive cell, in our DFT code (144 atoms): 17 s on one H200.", "HISS in our DFT code: both charges' relaxations, the points of both curves, and the searches for lower electronic states (144 atoms): 328 s on one H100.", "HISS relaxation of the perfect supercell, and band edges in the primitive cell, in our DFT code (144 atoms): 49 s on one H200.", "r²SCAN in our DFT code: both charges' relaxations, the points of both curves, and the searches for lower electronic states (144 atoms): 1,216 s on 32 vCPUs (Intel Xeon 6975P-C).", "r²SCAN relaxation of the perfect supercell, and band edges in the primitive cell, in our DFT code (144 atoms): 20 s on 32 vCPUs (AMD EPYC)."]}